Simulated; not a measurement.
{"formula": "Y2BiPuO8", "space_group": "Cmmm", "property": "Bader charges", "method": {"name": "r²SCAN+U (U = 1 eV on Pu), with Bader's analysis of the density", "program": "our DFT code", "known_error": "In our tests on over 100 crystals, our DFT code's and VASP's mean charges of an element differed by 0.01 e in the median, and by about 0.3 e at most, in perchlorates, where our DFT code's match a calculation with all the electrons."}, "notes": ["Sites are numbered by element in the order of the structure's list, and are given only where an element's atoms differ by 0.05 e or more.", "A Bader charge is not an oxidation state: in a salt it's usually smaller, and in an alloy it also counts how the atoms share the space.", "Our own script averages the atoms' charges, and gives any maximum of the density on a bond between two like atoms of a non-metal or metalloid to those atoms.", "The values leave out spin–orbit coupling.", "The remaining notes are on the crystal's structure and ground state.", "r²SCAN+U can choose the wrong magnetic order, or give one to a crystal that really has none."], "caution": "The crystal's structure or ground state is in some doubt; see the notes after the results.", "values": {"mean_charges_e": {"Y": 2.28, "Bi": 2.63, "Pu": 2.64, "O": -1.23}, "charges_of_unlike_sites_e": {"O1": -1.26, "O2": -1.2, "O3": -1.23}, "mean_basin_volumes_Å3": {"Y": 12.5, "Bi": 13.0, "Pu": 15.4, "O": 15.1}}, "structure": {"cell": {"a": 6.928, "b": 7.202, "c": 6.99}, "sites": [["Y", "4k", 0, 0, 0.2437], ["Bi", "2b", 0.5, 0, 0], ["Pu", "2c", 0.5, 0, 0.5], ["O", "4g", 0.2032, 0, 0], ["O", "4h", 0.2081, 0, 0.5], ["O", "8n", 0, 0.3147, 0.2424]], "relaxed_in": "r²SCAN+U (U = 1 eV on Pu)", "starting_structure": "a calculated one from the Alexandria database"}, "ground_state": {"method": "r²SCAN+U", "program": "our DFT code", "energy_above_hull_meV_per_atom": 100, "magnetic_order": "antiferromagnetic"}, "notes_on_the_results": {"notes": ["The remaining notes are on the crystal's structure and ground state.", "The ground state's moments on plutonium are the spins alone, without the orbital moments that spin–orbit coupling brings. The real moments on plutonium, and their order, may be quite different, or they may vanish.", "An order of the f orbitals strains the crystal by up to 0.5% and shifts atoms by up to 0.03 Å, which is averaged out in the structure that is given."]}, "run_times": {"this_property": ["Our DFT code, r²SCAN+U single point with Bader charges (24 atoms, 120 k-points, spin-polarised): 39 s on 16 vCPUs (Intel Xeon)."]}}